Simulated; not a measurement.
{"formula": "YF3", "space_group": "P-3c1", "property": "relaxed structure and formation energy", "method": {"name": "r²SCAN", "program": "dft", "known_error": "On oxides and halides in our tests, it missed measured formation enthalpies by 0.07 eV per atom and volumes by 1% on average. Its competing phases and elements may have used one too. Put on one zero, their energies agreed within 0.13 meV per atom in nine of ten, but about one magnetic run in fifty ended in another state."}, "notes": ["A learned potential took the relaxation's first steps, and DFT finished it. No distortion of lower symmetry was looked for, except any that an order of spins or orbitals brings, so the crystal may be unstable against one.", "The hull is built from a list of measured and predicted phases of these elements, in the same method. Most of those were relaxed by a learned potential and then loosely by DFT, which in a few left the potential's cell as it was.", "In our tests the cohesive energies of 22 transition metals missed by 0.4 eV per atom on average, and a compound carries its elements' errors in proportion.", "A label such as F1 counts that element's sites, in the structure's order.", "The formation energy is relative to hcp Y (ferromagnetic in r²SCAN, unlike the real metal; the moments lower that metal by about 40 meV per Y atom) and F₂ molecules.", "A real form can lie above another if it is made at high pressure or temperature. DFT can also misrank two forms, as r²SCAN puts rutile above anatase, and hcp Co above bcc.", "The gap of a halide in r²SCAN is typically 25 to 35% too narrow, by our tests."], "structure": {"cell": {"a": 6.765, "c": 6.95}, "sites": [["Y", "6f", 0.3458, 0, 0.25], ["F", "2a", 0, 0, 0.25], ["F", "4d", "1/3", "2/3", 0.1822], ["F", "12g", 0.0675, 0.3742, 0.9211]], "relaxed_in": "r²SCAN", "before_relaxation": {"source": "a calculated one from the Materials Project", "space_group": "P-3c1", "cell": {"a": 6.759, "c": 6.944}, "sites": [["Y", "6f", 0.3455, 0, 0.25], ["F", "2a", 0, 0, 0.25], ["F", "4d", "1/3", "2/3", 0.182], ["F", "12g", 0.0668, 0.3737, 0.9211]]}}, "values": {"formation_energy_eV_per_atom": -4.459, "energy_above_hull_meV_per_atom": 27, "cohesive_energy_eV_per_atom": 6.15, "band_gap_eV": 8.45, "gap_is_direct": true, "least_direct_gap_eV": 8.45, "density_g_per_cm3": 5.28, "volume_Å3_per_atom": 11.48, "magnetic_order": "none", "dimensions_of_bonding": 3, "is_polar": false, "nearest_neighbours_Å": {"Y–F": 2.26}, "neighbours": {"Y": "9 F at 2.26 to 2.47 Å [2 more F at 2.93 Å]", "F1": "3 Y at 2.34 Å", "F2": "3 Y at 2.26 Å", "F3": "3 Y (1 at 2.31, 1 at 2.32 and 1 at 2.47 Å)"}, "shortest_distances_of_other_pairs_Å": {"Y–Y": 3.84}, "lowest_mixture_of_other_formulas": [{"formula": "Y4F15", "space_group": "R-3c", "share_of_atoms": 0.95, "formation_energy_eV_per_atom": -3.616, "structure_is_by_analogy": true}, {"formula": "Y", "share_of_atoms": 0.05}], "energy_above_that_mixture_meV_per_atom": -1024}, "measured": ["Measured on YF3 (Pnma): cohesive energy 6.14 eV per atom (heats of formation).", "Measured on YF3 (Pnma): density 5.07 g/cm³.", "Measured on YF3 (Pnma): density 5.069 g/cm³.", "Measured on YF3 (Pnma): formation enthalpy -1718.8 kJ/mol (298 K).", "Measured on YF3 (Pnma): formation enthalpy -1718.4 kJ/mol, or -4.4525 eV/atom (298 K).", "Measured on YF3 (Pnma): volume 11.96 Å³/atom (diffraction)."], "notes_on_the_results": {"notes": ["Through its 9 F, Y shares edges with 6 Y, and corners with 6 Y.", "The crystal lies 27 meV per atom above another structure of this formula, a measured one (COD 4124705) in space group Pnma. That structure has a formation energy of −4.486 eV per atom and 12.0 Å³ per atom, and is listed with 16 atoms in its primitive cell. On its own mesh of k-points, that structure's gap is 8.7 eV in r²SCAN.", "The relaxed crystal is itself among the listed phases, one from the Materials Project, and the Materials Project or the COD lists a sample in its space group.", "No moments survive from a start with parallel spins.", "The band gap is direct, at Γ."]}, "run_times": {"relaxation_and_ground_state": ["r²SCAN single point, 2 runs (24 atoms): 12 s (48 k-points, spin-polarised) and 16 s (144 k-points) on 4 vCPUs (AMD EPYC).", "r²SCAN relaxation (24 atoms, 48 k-points, 5 steps): 7 s on 16 vCPUs (AMD EPYC).", "r²SCAN single point with band energies (24 atoms, 48 k-points, bands at 39 k-points): 8 s on 16 vCPUs (AMD EPYC).", "r²SCAN single point with band energies (24 atoms, 48 k-points, bands at 4 k-points): 7 s on 4 vCPUs (AMD EPYC).", "Together these used 6.3 vCPU-minutes."]}}